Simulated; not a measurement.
{"formula": "Mn8Ge", "space_group": "Fmmm", "property": "altermagnetism and spin splitting", "method": {"name": "r²SCAN", "program": "dft", "known_error": "Its classing of a given order agreed with a second analysis for all 137 antiferromagnets in our tests, so it is as sure as the calculated order and structure."}, "notes": ["The remaining notes are on the crystal's structure and ground state.", "r²SCAN can give a metal moments that are too large, or that the real one lacks, and can choose the wrong order.", "r²SCAN's large moments on Mn made several metals' volumes over 5% too large in our tests."], "caution": "The crystal's structure or ground state is in some doubt; see the notes after the results.", "values": {"is_altermagnet": false, "largest_spin_moment_within_a_sphere_μB": 3.8}, "structure": {"cell": {"a": 4.208, "b": 9.92, "c": 12.738}, "sites": [["Mn", "8h", 0, 0.3344, 0], ["Mn", "8i", 0, 0, 0.3316], ["Mn", "16m", 0, 0.1683, 0.1682], ["Ge", "4a", 0, 0, 0]], "relaxed_in": "r²SCAN", "starting_structure": "a calculated one from the Alexandria database"}, "ground_state": {"method": "r²SCAN", "program": "dft", "energy_above_hull_meV_per_atom": 28, "magnetic_order": "antiferromagnetic", "kind_of_order_is_decided_in_this_method": false}, "notes_on_the_results": {"notes": ["In the calculated order, spins are opposed in all of the Mn3–Mn3 pairs at 2.65 Å and in all of the Mn2–Mn3 pairs at 2.67 Å. An element's sites are numbered as they come in the structure. The real crystal's pattern can be another.", "It isn't an altermagnet, since a translation takes one spin's atoms to the other's, which makes the two spins' bands the same at every k-point. None of the orders that were searched is one.", "The remaining notes are on the crystal's structure and ground state.", "The magnetic order is undecided, since the lowest states are too close to rank with confidence."]}}